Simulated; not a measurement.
{"formula": "NaLi3(NH2)4", "space_group": "I-4", "property": "orbital make-up of the electronic states", "method": {"name": "r²SCAN, with Löwdin's projections of the states", "program": "our DFT code", "known_error": "In our tests on 61 crystals, our DFT code and VASP agreed within 0.05 eV on a centre and 1 point on a share nine times in ten, but another choice of orbitals often changes a share by 10 to 60% of itself, and typically moves a centre by 0.1 eV, or by 0.3 for an early metal's d and 0.7 for a metal's p."}, "notes": ["Our DFT code projects the states on free atoms' orbitals, made orthogonal by Löwdin's method, and our own script averages over energy, so counts and shares are approximate.", "A shell's centre is the mean energy of the middle 80% of its filled states, over all its element's atoms, and its marks are the means around their 10% and 90% points. Its count includes its share of the bonds, so a formally empty shell has one too.", "What a shell has below the lowest energy that is counted, as in the 2s bands of N, O and F, is left out, so its count can be short.", "Energies are from the valence-band top, and states are counted down to −12 eV. A shell may have gaps between its marks, so its centre is a mean and needn't be a level. Weight in a distant band can pull a mark far out, and the centre too.", "The shares of the highest filled and the lowest empty state are means over any states that are degenerate with them. Those within 0.3 eV can differ, since a flatter band nearby can outweigh that state.", "The remaining notes are on the crystal's structure and ground state.", "The gap in r²SCAN is typically 20 to 30% too narrow, by our tests."], "caution": "Some of these results are doubtful; see the notes after them.", "structure": {"cell": {"a": 4.993, "c": 11.474}, "sites": [["Na", "2a", 0, 0, 0], ["Li", "2c", 0, 0.5, 0.25], ["Li", "4e", 0, 0, 0.2386], ["N", "8g", 0.2322, 0.2584, 0.3519], ["H", "8g", 0.0771, 0.6767, 0.6383], ["H", "8g", 0.0958, 0.2566, 0.4184]], "relaxed_in": "r²SCAN", "starting_structure": "a calculated one from the Materials Project"}, "values": {"filled_shells": {"N 2p": {"electrons_per_atom": 4.6, "centre_eV": -2.51, "lower_mark_eV": -5.9, "upper_mark_eV": -0.2}, "H 1s": {"electrons_per_atom": 0.4, "centre_eV": -5.46, "lower_mark_eV": -6.4, "upper_mark_eV": -2.9}}, "shares_within_0.3_eV_of_the_valence_band_top_percent": {"N 2p": 95, "the rest": 4}, "shares_within_0.3_eV_of_the_conduction_band_bottom_percent": {"H 1s": 14, "N 2p": 8, "the rest": 78}, "shares_of_the_highest_filled_state_percent": {"N 2p": 97, "the rest": 3}, "shares_of_the_lowest_empty_state_percent": {"H 1s": 13, "N 2p": 6, "the rest": 81}}, "ground_state": {"method": "r²SCAN", "program": "our DFT code", "energy_above_hull_meV_per_atom": 0, "magnetic_order": "none"}, "notes_on_the_results": {"notes": ["The rest of the states lies in shells that aren't named, such as most elements' outer s, or in no orbital, as between the atoms. At the conduction-band bottom it is so large that the named shells are a poor description. Most metals' empty p shells aren't projected on, so their neighbours' counts and shares take in part of that weight."]}, "run_times": {"this_property": ["Our DFT code, r²SCAN single point with density of states (16 atoms, 6×6×6 k-mesh, 12×12×12 k-mesh for the density of states): 13 s on 16 vCPUs (AMD EPYC)."]}}